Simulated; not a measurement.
{"step": "Al(CH3)2Cl* + TaI5* → Al(CH3)2ClI* + TaI4*", "face": "Al₃Ta(110)", "about": "Part of a network of reactions for the thermal atomic layer deposition of Al3Ta on itself. The slab was cut from the crystal at rev-vdW-DF2's lattice (a = 3.846, c = 8.550 Å), and is 8.1 Å thick, with its lowest 57% of atoms held and Al outermost. In rev-vdW-DF2 it had the lowest surface energy of 23 endings of 9 low-index faces that aren't polar, each in its smallest cell, at chemical potentials midway between those of the film's equilibria with its two neighbouring solids. In rev-vdW-DF2's tests of this slab with Cl, CO and an adatom, a finer k-mesh than the energies' moved an energy of adsorption by up to 0.01 eV (0.7%), a wider cell (where the site was the same) by 0.01 eV (0.6%), and more held layers by 0.04 eV (2.3%), where the percentages are of those energies' mean size.", "method": "Plane-wave PAW DFT in our DFT code. rev-vdW-DF2 made the structures and vibrations, from starts that learned potentials proposed, and r²SCAN+rVV10, optB88-vdW and RPBE are single points on those structures. optB88-vdW is close kin to rev-vdW-DF2, so their agreement shows little, and RPBE has no dispersion, so it binds large fragments too weakly. A star marks what is adsorbed. Each fragment is alone in its cell on a clean face, where a film that grows is crowded and rough. Energies are electronic, with no zero-point energy unless they say so. The slab is Al88Ta24, with its lowest 64 atoms held, in a cell of 1.86 nm² by 25 Å, with a dipole correction. Its k-mesh is 2×2 shifted for structures and 3×3 shifted for energies, which are extrapolated from a Gaussian smearing of 0.2 eV. Each energy had a search for lower electronic states. rev-vdW-DF2's also tested for a magnet, and the other methods have spin only where it found one. Wavenumbers are with the slab held still, so by the reduced mass the stretch of a bond to one of its atoms is too low, by up to about half where that atom is much the lighter. Reactants and products are each at their lowest found, and apart, from runs that aren't among those timed here. For a metal complex that any cycle doses, a whole silane, H2, O2, O3 and N2O, that is only among the forms in which it lands from the gas. Atoms count as bonded within 1.22 times the sum of their covalent radii plus 0.1 Å, and hollows of different stacking aren't told apart.", "search": "The learned potential PET-MAD began 18 scans and 40 guesses with the bonds half made, and refined the lowest, which it also tried at 24 other places. Another learned potential climbed from 32 copies of the lowest tops. DFT tried 2 of the lowest paths, and a lower one may exist. Moves between sites and conformers are taken to be faster than the step. One calculator jumped between all these structures, which is the likely cause of any warning on its trajectory's energy.", "known_errors": ["Against 15 barriers of small molecules on Ru, Rh, Ir and NiAl, derived from measurements (three are those of functionals that match molecular beams, one of them RPBE), the mean absolute error was 0.41 eV (46% of the mean size) in rev-vdW-DF2, 0.50 (55%) in r²SCAN+rVV10, 0.35 (39%) in optB88-vdW and 0.16 (18%) in RPBE. On average rev-vdW-DF2 put the 7 from the gas 0.56 eV (77%) too low, the 5 splittings on the surface 0.29 eV (31%) too low and the 3 recombinations 0.28 eV (22%) too high. In rev-vdW-DF2, 29 differences between them of over 0.2 eV (0.87 on average) were 58% off, and 86% had the right sign. So rev-vdW-DF2 missed our pass mark (0.2 eV and 25%, with differences under 50% off and 85% right in sign). RPBE met it. Trends between faces are barely tested. No measured case had a halogen, a precursor or a large ligand, or was on Mo or a silicide.", "In all 26 whole reactions that were checked against tabulated enthalpies (of metal halides, carbonyls and RuO₄), all four methods put the way from the gaseous precursor to the film too far uphill, by a mean 1.6 to 1.9 eV a molecule (47% to 57% of the mean size). Their spread doesn't show this error, and how it's shared among the steps is unknown.", "A random 162 steps were searched again on PET-MAD alone, about three times as hard and from another seed. In rev-vdW-DF2 its top was over 0.1 eV lower (about 14% of a typical barrier) in 24, and that much higher in 11. Only 10 of the lower ones were converged saddles that lead to the products, and those were at most 0.5 eV lower.", "As a test of the program alone, VASP made r²SCAN+rVV10 single points on the same structures for 1099 steps of smaller fragments without spin. Its barriers differed from our DFT code's by a mean 0.004 eV (0.6% of their mean size), and by at most 0.03."], "outcome": "The top is a saddle that was converged on DFT's forces, with a negative curvature along its mode. DFT relaxations from its two sides gave the structures before and after it. Those could stop at 0.05 eV/Å, so either may be a shelf and no true minimum.", "top_above_the_reactants_eV": {"rev-vdW-DF2": 0.76, "r²SCAN+rVV10": 0.86, "optB88-vdW": 0.83, "RPBE": 1.2, "range": "0.44 eV, 48% of their mean size (0.10 eV without RPBE)"}, "reaction_energy_eV": {"rev-vdW-DF2": -0.98, "r²SCAN+rVV10": -0.73, "optB88-vdW": -1.08, "RPBE": -1.17, "range": "0.44 eV, 44% of their mean size (0.35 eV without RPBE)", "signs": "agree"}, "rates": {"about": "By transition-state theory, at kT/h over the highest in free energy of the top and the two sides, with no tunnelling, diffusion or count of equivalent paths. Where two fragments meet, a constant is per site, and is to be multiplied by both coverages. The adsorbate's atoms vibrate harmonically on a rigid slab, with imaginary modes and those under 50 cm⁻¹ raised to that, which understates the entropy of what is loosely bound.", "°C": [200, 300, 400], "forward": {"rev-vdW-DF2_zero_point_change_to_the_top_eV": 0.0, "rev-vdW-DF2_prefactor_over_the_top_at_300_°C_per_s": "4.9e+11", "log10_rate_constant_per_s": {"rev-vdW-DF2": [3.6, 5.0, 6.0], "r²SCAN+rVV10": [2.5, 4.1, 5.2], "optB88-vdW": [2.9, 4.4, 5.5], "RPBE": [-1.1, 1.1, 2.7], "range": [4.7, 3.9, 3.3], "range_without_RPBE": [1.1, 0.9, 0.8]}}, "backward": {"rev-vdW-DF2_zero_point_change_to_the_top_eV": -0.01, "rev-vdW-DF2_prefactor_over_the_top_at_300_°C_per_s": "3.7e+10", "log10_rate_constant_per_s": {"rev-vdW-DF2": [-7.9, -4.7, -2.4], "r²SCAN+rVV10": [-6.2, -3.3, -1.3], "optB88-vdW": [-9.6, -6.1, -3.6], "RPBE": [-14.6, -10.2, -7.1], "range": [8.4, 6.9, 5.8], "range_without_RPBE": [3.4, 2.8, 2.3]}}}, "in_rev-vdW-DF2": {"apart": {"Al(CH3)2Cl*": "Al to 3 Al and 1 Ta; C to 1 Al; Cl to 1 Al", "TaI5*": "Ta to 3 Al and 1 Ta; I to 2 Al (×2); I to 1 Al (×2)", "Al(CH3)2ClI*": "Cl to 1 Al; I to 1 Al", "TaI4*": "Ta to 4 Al and 1 Ta; I to 2 Al (×2); I to 1 Al (×2)"}, "along_the_path": {"before": {"eV_against_the_top_on_the_structures_mesh": -0.74, "parting_Ta11–I12_Å": 2.9, "forming_Al1–I12_Å": 3.83, "bonded": "Al to 3 Al and 1 Ta; C to 1 Al; Cl to 1 Al; Ta to 3 Al and 1 Ta; I to 1 Al (×2); I to 2 Al (×2)"}, "top": {"eV_against_the_top_on_the_structures_mesh": 0.0, "parting_Ta11–I12_Å": 3.44, "forming_Al1–I12_Å": 3.05, "bonded": "Al to 4 Al and 1 Ta; C to 1 Al (×2); Cl to 1 Al; Ta to 4 Al and 1 Ta; I to 1 Al (×2); I to 2 Al (×2)"}, "after": {"eV_against_the_top_on_the_structures_mesh": -0.57, "parting_Ta11–I12_Å": 4.11, "forming_Al1–I12_Å": 2.66, "bonded": "Al to 2 Al and 1 Ta; C to 1 Al; Cl to 2 Al; Ta to 4 Al and 1 Ta; I to 1 Al (×2); I to 2 Al (×2)"}}, "at_the_top": {"bonds_to_the_slab_Å": {"Al1–Al(s)": [2.63, 2.67, 3.13, 3.13], "Al1–Ta(s)": [2.76], "C2–Al(s)": [2.18], "C6–Al(s)": [2.3], "Cl10–Al(s)": [2.4], "Ta11–Al(s)": [2.67, 2.96, 3.27, 3.33], "Ta11–Ta(s)": [2.91], "I12–Al(s)": [2.71], "I14–Al(s)": [2.76, 2.92], "I15–Al(s)": [2.66], "I16–Al(s)": [2.78, 3.05]}, "own_bonds_Å": {"Al1–C2": 2.23, "Al1–C6": 2.17, "Al1–Cl10": 2.45, "Al1–I12": 3.05, "Ta11–I12": 3.44, "Ta11–I13": 3.05, "Ta11–I14": 3.02, "Ta11–I15": 2.9, "Ta11–I16": 2.99}, "bader_charge_e": -3.27, "bader_charges_e": {"Al1": 1.48, "C2": -0.86, "C6": -0.85, "Cl10": -0.86, "Ta11": 0.58, "I12": -0.65, "I13": -0.48, "I14": -0.61, "I15": -0.58, "I16": -0.55}, "work_function_eV": {"clean": 4.01, "with_it": 4.69}, "d_band_centre_of_the_bonded_atoms_when_clean_eV": 0.47, "largest_move_of_a_slab_atom_Å": 0.2, "wavenumbers_cm-1": "76i 18 23 32 38 46 58 60 66 71 77 80 100 106 112 113 121 121 124 131 137 139 170 182 186 212 251 269 305 375 381 402 498 561 632 679 1190 1219 1358 1369 1387 1402 2885 2897 2928 2956 3000 3017", "structure_Å": "Al1 0.00 0.00 1.46; C2 2.02 0.44 2.29; H3 2.40 1.46 2.47; H4 1.40 0.22 3.18; H5 2.85 -0.27 2.41; C6 -0.47 1.94 2.31; H7 -0.35 1.45 3.30; H8 0.21 2.81 2.40; H9 -1.51 2.30 2.30; Cl10 0.34 -2.27 2.33; Ta11 -5.79 -1.63 1.63; I12 -2.68 -0.66 2.75; I13 -5.71 -1.45 4.67; I14 -6.24 1.23 2.47; I15 -4.74 -4.14 2.65; I16 -8.61 -1.64 2.61; Ta(s) -0.24 -0.26 -1.27; Al(s) -0.07 2.27 0.07; Al(s) -0.42 -2.78 0.10; Al(s) -2.58 -1.09 0.08; Al(s) 2.19 0.55 0.12; Ta(s) -5.03 -1.91 -1.17; Al(s) -7.21 -0.27 -1.06; Al(s) -5.27 -4.46 0.07; Al(s) -4.75 0.64 0.03; Al(s) -7.53 -2.94 0.08; Al(s) -6.99 2.28 0.04; Al(s) -9.56 -1.14 0.04"}}, "notes": ["Whatever has over nine atoms other than H is in a wider cell than the rest. Each energy is taken against its own cell's clean slab.", "Past the top further bonds part, to give Al(CH3)2I* + TaI4* + Cl*, so the path doesn't end at the equation's products, and any backward rate follows only from detailed balance."], "run_times": ["a search for a fragment's poses with the learned potential PET-MAD (122 atoms): 857 s on 16 vCPUs (Intel Xeon).", "a search for a step's saddles with the learned potential PET-MAD (128 atoms): 3,050 s on 16 vCPUs (AMD EPYC).", "rev-vdW-DF2 search for a saddle and its ends in our DFT code, with the learned potential PET-MAD choosing the steps (128 atoms): 15,959 s on 16 vCPUs (AMD EPYC).", "rev-vdW-DF2 relaxation of a slab in our DFT code (112 atoms): 74 s on 16 vCPUs (AMD EPYC).", "rev-vdW-DF2 single point on a slab in our DFT code, with a search for lower electronic states, 2 runs (112 atoms): 47 to 357 s each on 16 vCPUs (AMD EPYC, Intel Xeon).", "r²SCAN+rVV10 single point on a slab in our DFT code, with a search for lower electronic states, 2 runs (112 to 128 atoms): 154 to 212 s each on 16 vCPUs (AMD EPYC).", "optB88-vdW single point on a slab in our DFT code, with a search for lower electronic states, 2 runs (112 to 128 atoms): 84 to 356 s each on 16 vCPUs (AMD EPYC, Intel Xeon).", "RPBE single point on a slab in our DFT code, with a search for lower electronic states, 2 runs (112 to 128 atoms): 47 to 70 s each on 16 vCPUs (AMD EPYC).", "searches for saddles and their ends with a learned potential, and not DFT (128 atoms): 40 s on one shared H100.", "rev-vdW-DF2 single point on a slab in our DFT code, with a search for lower electronic states (128 atoms): 694 s on 32 vCPUs (Intel Xeon).", "rev-vdW-DF2 force constants of an adsorbate by finite differences in our DFT code, 3 runs (128 atoms): 2,654 to 3,753 s each on 16 vCPUs (Intel Xeon)."]}